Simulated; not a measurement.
{"formula": "KGa2Cl7", "space_group": "Pna2_1", "property": "phonon spectrum", "method": {"name": "harmonic phonons by finite displacements in r²SCAN+rVV10", "program": "The DFT code for the forces and phonopy 4.13 for the interpolation, with our own scripts for the force constants and sums", "known_error": "In our tests of r²SCAN on insulators without moments, the highest optical frequency at Γ, without any longitudinal shift, was typically 1.3% from the measured one (91 crystals) and the entropy at 298 K 1.2% (62), with nine in ten within about 6 and 4%, but one soft polar mode was 30% too low."}, "notes": ["The force constants are from frozen waves at 8 distinct wavevectors, on a superlattice that is at least 17 Å across.", "The LO–TO splitting is from Born charges and ε∞ found by perturbation theory with r²SCAN.", "The optical frequencies at Γ are without the shift of the longitudinal modes.", "The sums over the modes are given whether or not the crystal survives to each temperature, and leave out anharmonicity and thermal expansion.", "An instability between the calculated wavevectors could be missed, as could a weak one to a uniform strain.", "The Debye temperature is that of a Debye spectrum with the same mean frequency, and can lie far from the usual one, which rests on the sound waves.", "The dispersion's lines are in the reciprocal axes of the conventional cell, and run from Γ up to the wave that doubles the primitive cell. A point with * is interpolated, which is least sure for the lowest branches, and can make a real mode imaginary. At ζ = 0 the longitudinal modes have their shift for that direction. Only the lowest and the highest modes are listed, and … stands for the rest.", "Wavevectors q are in the reciprocal axes of the conventional cell.", "The remaining notes are on the crystal's structure and ground state.", "The gap of a halide in r²SCAN+rVV10 is typically 25 to 35% too narrow, by our tests."], "caution": "The crystal's structure or ground state is in some doubt; see the notes after the results.", "values": {"has_imaginary_modes": false, "highest_frequency_cm-1": 423, "optical_frequencies_at_gamma_cm-1": [29, 32, 35, 36, 37, 38, 42, 43, 44, 46, 47, 48, 48, 51, 51, 54, 58, 58, 60, 61, 61, 67, 68, 68, 69, 70, 74, 74, 76, 76, 81, 81, 83, 83, 83, 84, 84, 88, 89, 92, 92, 94, 97, 98, 101, 103, 105, 107, 107, 109, 110, 110, 112, 114, 115, 116, 117, 127, 128, 129, 129, 131, 133, 134, 137, 138, 139, 141, 141, 144, 146, 146, 147, 148, 151, 153, 154, 155, 158, 162, 163, 167, 169, 170, 173, 275, 277, 278, 280, 286, 286, 291, 292, 351, 351, 353, 354, 359, 360, 361, 362, 395, 396, 397, 398, 401, 401, 403, 404, 406, 406, 407, 408, 409, 415, 416, 419], "highest_longitudinal_frequency_at_gamma_cm-1": 423, "frequencies_at_zone_boundary_cm-1": {"q = (1/2, 0, 0)": [20, 20, 23, 23, 32, 32, 38, 38, 39, 39, 42, 42, 45, 45, 47, 47, 52, 52, 52, 52, 60, 60, 62, 62, 66, 66, 69, 69, 72, 72, 76, 76, 79, 79, 81, 81, 83, 83, 86, 86, 89, 89, 91, 91, 97, 97, 100, 100, 104, 104, 108, 108, 109, 109, 112, 112, 115, 115, 117, 117, 127, 127, 130, 130, 134, 134, 134, 134, 138, 138, 141, 141, 144, 144, 146, 146, 148, 148, 154, 154, 161, 161, 163, 163, 169, 169, 173, 173, 276, 276, 280, 280, 286, 286, 294, 294, 351, 351, 353, 353, 360, 360, 361, 361, 395, 395, 398, 398, 401, 401, 404, 404, 405, 405, 411, 411, 413, 413, 421, 421], "q = (0, 0, 1/2)": [25, 25, 25, 25, 34, 34, 38, 38, 39, 39, 44, 44, 45, 45, 49, 49, 52, 52, 56, 56, 59, 59, 60, 60, 63, 63, 66, 66, 70, 70, 76, 76, 78, 78, 81, 81, 86, 86, 87, 87, 92, 92, 92, 92, 99, 99, 100, 100, 104, 104, 106, 106, 108, 108, 112, 112, 116, 116, 117, 117, 128, 128, 128, 128, 133, 133, 137, 137, 139, 139, 143, 143, 143, 143, 147, 147, 150, 150, 153, 153, 158, 158, 163, 163, 168, 168, 172, 172, 278, 278, 279, 279, 289, 289, 292, 292, 352, 352, 352, 352, 361, 361, 361, 361, 397, 397, 398, 398, 403, 403, 404, 404, 405, 405, 406, 406, 418, 418, 419, 419], "q = (0, 1/2, 1/2)": [26, 26, 30, 30, 33, 33, 36, 36, 40, 40, 42, 42, 47, 47, 50, 50, 53, 53, 56, 56, 59, 59, 60, 60, 65, 65, 67, 67, 72, 72, 72, 72, 79, 79, 80, 80, 85, 85, 87, 87, 89, 89, 93, 93, 97, 97, 99, 99, 102, 102, 106, 106, 109, 109, 111, 111, 114, 114, 117, 117, 127, 127, 131, 131, 135, 135, 137, 137, 138, 138, 141, 141, 142, 142, 145, 145, 152, 152, 155, 155, 158, 158, 163, 163, 168, 168, 171, 171, 275, 275, 280, 280, 285, 285, 293, 293, 351, 351, 353, 353, 360, 360, 362, 362, 395, 395, 396, 396, 402, 402, 404, 404, 405, 405, 411, 411, 415, 415, 420, 420], "q = (1/2, 1/2, 0)": [26, 26, 32, 32, 36, 36, 37, 37, 37, 37, 43, 43, 47, 47, 49, 49, 53, 53, 56, 56, 60, 60, 64, 64, 64, 64, 66, 66, 73, 73, 74, 74, 80, 80, 80, 80, 82, 82, 85, 85, 89, 89, 90, 90, 97, 97, 99, 99, 102, 102, 104, 104, 109, 109, 109, 109, 115, 115, 120, 120, 128, 128, 131, 131, 133, 133, 134, 134, 140, 140, 141, 141, 145, 145, 146, 146, 151, 151, 152, 152, 162, 162, 162, 162, 169, 169, 170, 170, 277, 277, 278, 278, 289, 289, 290, 290, 352, 352, 352, 352, 361, 361, 361, 361, 395, 395, 396, 396, 404, 404, 405, 405, 406, 406, 410, 410, 416, 416, 418, 418], "q = (1/2, 1/2, 1/2)": [26, 26, 29, 29, 34, 34, 36, 36, 38, 38, 46, 46, 46, 46, 50, 50, 53, 53, 55, 55, 60, 60, 61, 61, 65, 65, 66, 66, 71, 71, 72, 72, 80, 80, 82, 82, 83, 83, 86, 86, 92, 92, 94, 94, 95, 95, 100, 100, 102, 102, 108, 108, 108, 108, 110, 110, 114, 114, 116, 116, 128, 128, 131, 131, 133, 133, 137, 137, 137, 137, 142, 142, 144, 144, 145, 145, 151, 151, 153, 153, 161, 161, 163, 163, 169, 169, 170, 170, 275, 275, 280, 280, 285, 285, 293, 293, 351, 351, 353, 353, 361, 361, 361, 361, 395, 395, 396, 396, 404, 404, 405, 405, 406, 406, 408, 408, 414, 414, 421, 421], "q = (1/2, 0, 1/2)": [26, 26, 26, 26, 33, 33, 33, 33, 43, 43, 43, 43, 47, 47, 47, 47, 54, 54, 54, 54, 59, 59, 59, 59, 67, 67, 67, 67, 71, 71, 71, 71, 79, 79, 79, 79, 84, 84, 84, 84, 94, 94, 94, 94, 101, 101, 101, 101, 105, 105, 105, 105, 111, 111, 111, 111, 114, 114, 114, 114, 128, 128, 128, 128, 135, 135, 135, 135, 139, 139, 139, 139, 145, 145, 145, 145, 151, 151, 151, 151, 162, 162, 162, 162, 171, 171, 171, 171, 278, 278, 278, 278, 290, 290, 290, 290, 352, 352, 352, 352, 361, 361, 361, 361, 397, 397, 397, 397, 404, 404, 404, 404, 406, 406, 406, 406, 418, 418, 418, 418], "q = (0, 1/2, 0)": [26, 26, 28, 28, 32, 32, 38, 38, 41, 41, 44, 44, 48, 48, 50, 50, 52, 52, 57, 57, 60, 60, 63, 63, 67, 67, 67, 67, 69, 69, 73, 73, 77, 77, 80, 80, 83, 83, 85, 85, 89, 89, 94, 94, 97, 97, 99, 99, 103, 103, 104, 104, 108, 108, 110, 110, 113, 113, 119, 119, 128, 128, 132, 132, 134, 134, 134, 134, 140, 140, 141, 141, 143, 143, 146, 146, 151, 151, 155, 155, 159, 159, 162, 162, 167, 167, 171, 171, 277, 277, 279, 279, 288, 288, 291, 291, 351, 351, 353, 353, 360, 360, 362, 362, 394, 394, 396, 396, 402, 402, 403, 403, 408, 408, 413, 413, 415, 415, 417, 417]}, "dispersion_cm-1": {"(ζ, 0, 0)": {"ζ = 0": [0, 0, 0, 29, 32, 35, 36, 37, 38, 42, 43, 44, 46, 47, 48, 49, 51, 51, "…", 409, 415, 416, 419, 422], "ζ = 1/4*": [11, 11, 20, 28, 30, 33, 33, 40, 40, 41, 42, 42, 46, 46, 47, 49, "…", 411, 414, 415, 420, 421], "ζ = 1/2": [20, 20, 23, 23, 32, 32, 38, 38, 39, 39, 42, 42, 45, 45, 47, 47, 51, 51, 52, 52, 60, 60, 62, 62, 66, 66, 69, 69, 72, 72, "…", 404, 404, 405, 405, 411, 411, 413, 413, 421, 421]}, "(0, ζ, 0)": {"ζ = 0": [0, 0, 0, 29, 32, 35, 36, 37, 38, 42, 43, 44, 47, 47, 48, 49, 51, "…", 409, 411, 416, 419, 423], "ζ = 1/4*": [14, 16, 25, 29, 30, 35, 36, 37, 39, 41, 42, 43, 46, 46, 49, "…", 412, 412, 415, 418, 421], "ζ = 1/2": [26, 26, 28, 28, 32, 32, 38, 38, 41, 41, 44, 44, 48, 48, 50, 50, 51, 51, 57, 57, 60, 60, 63, 63, 67, 67, 67, 67, 69, 69, "…", 403, 403, 408, 408, 413, 413, 415, 415, 417, 417]}, "(0, 0, ζ)": {"ζ = 0": [0, 0, 0, 29, 32, 35, 37, 37, 39, 43, 44, 44, 46, 48, 48, 49, 51, "…", 409, 415, 416, 419, 421], "ζ = 1/4*": [13, 14, 20, 29, 32, 35, 36, 38, 40, 42, 44, 45, 46, 47, 48, "…", 407, 416, 417, 419, 420], "ζ = 1/2": [25, 25, 25, 25, 34, 34, 37, 37, 39, 39, 44, 44, 45, 45, 49, 49, 52, 52, 56, 56, 59, 59, 60, 60, 63, 63, 66, 66, 69, 69, "…", 404, 404, 405, 405, 406, 406, 418, 418, 419, 419]}}, "density_of_states": {"bin_width_cm-1": 25, "percent_of_modes": [1, 12, 13, 13, 11, 14, 10, 0, 0, 0, 0, 7, 0, 0, 7, 3, 10]}, "mean_frequency_cm-1": 167, "mean_frequency_by_element_cm-1": {"K": 86, "Ga": 192, "Cl": 172}, "debye_temperature_of_the_mean_frequency_K": 321, "widest_gap_cm-1": 102, "branch_groups": [{"branches": 88, "range_cm-1": [0, 173], "kinetic_energy_percent": {"Cl": 69, "Ga": 18, "K": 14}}, {"branches": 8, "range_cm-1": [275, 298], "kinetic_energy_percent": {"Cl": 79, "Ga": 21}}, {"branches": 8, "range_cm-1": [351, 362], "kinetic_energy_percent": {"Cl": 93}}, {"branches": 16, "range_cm-1": [394, 423], "kinetic_energy_percent": {"Cl": 61, "Ga": 39}}], "zero_point_energy_meV_per_atom": 31.1, "vibrational_free_energy_meV_per_atom": {"50 K": 30, "100 K": 24, "200 K": -1, "298 K": -36, "600 K": -185, "1000 K": -442}, "vibrational_entropy_J_per_K_mol_atoms": {"50 K": 7.1, "100 K": 16.4, "200 K": 29.6, "298 K": 38.5, "600 K": 55.2, "1000 K": 67.8}, "isochoric_heat_capacity_J_per_K_mol_atoms": {"50 K": 10.3, "100 K": 16.4, "200 K": 21.3, "298 K": 23.1, "600 K": 24.4, "1000 K": 24.8}, "isochoric_specific_heat_at_298_K_J_per_g_K": 0.541, "mean_on_site_force_constant_N_per_m": {"K": 20, "Ga": 240, "Cl": 94}, "rms_displacement_along_one_axis_at_298_K_Å": {"K": 0.228, "Ga": 0.163, "Cl": 0.194}, "rms_displacement_along_one_axis_at_0_K_Å": {"K": 0.079, "Ga": 0.052, "Cl": 0.07}, "rms_displacement_by_axis_at_298_K_Å": {"K": {"a": 0.194, "b": 0.217, "c": 0.267}, "Ga": {"a": 0.162, "b": 0.162, "c": 0.167}, "Cl": {"a": 0.189, "b": 0.192, "c": 0.2}}}, "structure": {"cell": {"a": 11.636, "b": 8.72, "c": 10.643}, "sites": [["K", "4a", 0.1151, 0.1197, 0], ["Ga", "4a", 0.1114, 0.6196, 0.1395], ["Ga", "4a", 0.1748, 0.0719, 0.3828], ["Cl", "4a", 0.0054, 0.8102, 0.1979], ["Cl", "4a", 0.0102, 0.1683, 0.3335], ["Cl", "4a", 0.0261, 0.4628, 0.0145], ["Cl", "4a", 0.1604, 0.8665, 0.4968], ["Cl", "4a", 0.2084, 0.5103, 0.2863], ["Cl", "4a", 0.2091, 0.5537, 0.7264], ["Cl", "4a", 0.2462, 0.7488, 0.0184]], "relaxed_in": "r²SCAN+rVV10", "starting_structure": "a calculated one from the Open Quantum Materials Database"}, "ground_state": {"method": "r²SCAN+rVV10", "program": "dft", "energy_above_hull_meV_per_atom": 0, "magnetic_order": "none"}, "notes_on_the_results": {"notes": ["The zone's boundary is listed only where a wave doubles the cell. The softest mode there has 56% of its kinetic energy on Cl, 31% on Ga and 13% on K. K moves furthest.", "The remaining notes are on the crystal's structure and ground state.", "Learned potentials relaxed some other structures of this formula and put them higher, and DFT didn't calculate them, so one may still be lower."]}, "run_times": {"this_property": ["r²SCAN+rVV10 single point, 271 runs: from 11 s (40 atoms, 16 k-points) to 2.4 min (80 atoms, 8 k-points) on 16 vCPUs, summing to 4.5 h.", "r²SCAN DFPT permittivity and Born charges with their ground state (40 atoms, 12 k-points, further k-points of its own for the field's response): 60 s on 16 vCPUs (Intel Xeon).", "phonopy, phonon spectrum and thermal properties from given force constants (40 atoms): 10 s on 4 vCPUs (AMD EPYC).", "phonopy, phonon density of states from given force constants (40 atoms): 4 s on 4 vCPUs (AMD EPYC).", "phonopy, phonon dispersion from given force constants (40 atoms): 4 s on 4 vCPUs (AMD EPYC).", "Together these used 72 vCPU-hours."]}}